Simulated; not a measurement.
{"formula": "LaMgNiAl", "space_group": "Amm2", "property": "optical response and colour of a metal", "method": {"name": "r²SCAN", "program": "dft", "known_error": "In our tests on 21 metals, its reflectance near 633 nm missed the measured one by 4 percentage points in the median, but by 19 to 28 in copper, TiN and AuAl₂, and in an earlier test by 38 in VN."}, "notes": ["The spectrum is that of independent particles, without local fields or spin–orbit coupling. The free electrons' damping isn't calculated, but taken as 0.1 eV. The transitions between bands are smeared by 0.1 eV, and their lifetimes, which would smooth peaks and dips, are left out.", "A reflectance is a flat surface's at normal incidence, and the colour is that of its mirror reflection in daylight. They and ε are means over polarisations. The film is free-standing and has that mean ε, and the sunlight is AM1.5G. The sphere is far smaller than the wavelength, and a value for a range is a mean over photon energy.", "r²SCAN misplaces the f levels of La, so the transitions from or to them are unreliable.", "The lowest plasmon is taken as the first energy at which ε₁ rises through zero with an ε₂ under 2, or under 5 if that zero is sharp. The strongest peak of energy loss can lie far higher. Over 8 eV ε₁ often grazes zero, so the plasmon can be many eV wide, and another zero could have counted. Its energy hasn't been tested against measurement."], "structure": {"cell": {"a": 7.527, "b": 4.347, "c": 10.005}, "sites": [["La", "2a", 0, 0, 0], ["La", "2b", 0.5, 0, 0.1074], ["Mg", "4c", 0.1992, 0, 0.7182], ["Ni", "2a", 0, 0, 0.2866], ["Ni", "2b", 0.5, 0, 0.8561], ["Al", "4c", 0.3089, 0, 0.3965]], "relaxed_in": "r²SCAN", "starting_structure": "a calculated one from the Open Quantum Materials Database"}, "values": {"unscreened_plasma_energy_of_free_electrons_eV": 3.01, "least_unscreened_plasma_energy_over_polarisations_eV": 2.8, "polarisation_of_plasmon_and_onset": "along b", "lowest_plasmon_eV": 12.96, "interband_onset_eV": null, "reflectance_percent": {"450 nm": 58, "550 nm": 58, "633 nm": 57, "650 nm": 57}, "permittivity_at_633_nm": {"ε1": -0.31, "ε2": 25}, "interband_ε2": {"0.5 eV": 51, "0.75 eV": 40, "1 eV": 32, "1.25 eV": 30, "1.5 eV": 28, "2 eV": 25, "3 eV": 13, "5 eV": 5.9}, "plasmonic_quality_−ε1/ε2_at_633_nm": 0.01, "colour_CIELAB": {"L*": 81, "a*": -1, "b*": 0, "C*": 1}, "sunlight_absorbed_by_an_opaque_piece_percent": 41, "daylight_through_a_10_nm_film_percent": 19, "width_of_hyperbolic_range_eV": 0.0, "absorption_of_a_small_sphere_in_water_um2_per_um3": {"400 to 700 nm": 15, "700 to 1350 nm": 4.7}, "mean_interband_ε2_from_800_to_2500_nm": 35}, "ground_state": {"method": "r²SCAN", "program": "dft", "energy_above_hull_meV_per_atom": 34, "magnetic_order": "none"}, "notes_on_the_results": {"notes": ["The free electrons' plasma energy is 3.01 eV (2.8 along a, 3.4 along b and 2.8 along c). The plasmon is given for light polarised along b, where the crystal conducts best. With the transitions between bands, the lowest plasmon lies at 12.96 eV, where that polarisation's ε₁ rises through zero and ε₂, with the free electrons' part, is 0.41.", "For light polarised along b, the ε₂ of the transitions between bands is already over 1 at 0.3 eV, the lowest energy that is looked at, so no onset is given. A clear window, in which it stays under 1 just above the plasmon, is looked for only where the plasmon lies under 5 eV.", "At 633 nm, by axis, ε is 5.4 + 23i along a, −3.8 + 20i along b and −2.5 + 32i along c. Depending on the polarisation, it reflects 52% along a, 57% along b and 62% along c, a contrast of 10 points.", "The absorption of a small sphere of it in water has no strong, clear peak between 0.5 and 5 eV, but rises to 90 μm² per μm³ by 5 eV. The sphere's plasmon needs ε₁ near −3.5 and a small ε₂.", "From 0.36 eV to 2.23 eV, ε₁ is negative for one polarisation and positive for another. But to count as hyperbolic it has to be larger in size than ε₂ in both, and no such range is 0.05 eV wide. Within that stretch it comes nearest at 0.76 eV, where ε is −1.8 + 34i along a, −16 + 45i along b and 15 + 44i along c."]}, "run_times": {"this_property": ["r²SCAN single point with independent-particle optics (8 atoms, 400 k-points, 200-point k-mesh for the optics, 125 bands, k·p interpolation between the k-points): 1.9 min on 4 vCPUs (AMD EPYC)."]}}